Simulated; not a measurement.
{"formula": "Y3TaO7", "space_group": "C222_1", "property": "band gap under pressure", "method": {"name": "r²SCAN, from cells of slightly less and more volume with the shape and atoms relaxed, at 0 K", "program": "dft", "known_error": "In our tests of r²SCAN on nine mostly stiff crystals without moments, the gap's dE/d ln V was on average 1.0 eV from the measured one and its dE/dP 7 meV per GPa, though a soft crystal's error per GPa can be many times that."}, "notes": ["The slopes leave out spin–orbit coupling, which can change them.", "The remaining notes are on the crystal's structure and ground state.", "In a wide-gap oxide of Ti, V, Nb, Ta, Mo or W, the gap in r²SCAN is typically 0 to 15% below the measured edge of absorption, by our tests."], "caution": "Some of these results are doubtful; see the notes after them.", "values": {"gap_slope_with_pressure_meV_per_GPa": -0.4, "gap_slope_with_log_volume_eV": 0.06, "least_direct_gap_slope_with_log_volume_eV": null, "hydrostatic_bulk_modulus_GPa": 141}, "structure": {"cell": {"a": 7.506, "b": 10.491, "c": 7.431}, "sites": [["Y", "4a", -0.0327, 0, 0], ["Y", "8c", 0.2328, 0.2675, 0.2579], ["Ta", "4a", 0.4982, 0, 0], ["O", "4b", 0, 0.1396, 0.25], ["O", "4b", 0, 0.4331, 0.25], ["O", "4b", 0, 0.8711, 0.25], ["O", "8c", 0.1803, 0.3717, 0.5423], ["O", "8c", 0.2046, 0.3772, 0.9755]], "relaxed_in": "r²SCAN", "starting_structure": "a measured one from the Crystallography Open Database"}, "ground_state": {"method": "r²SCAN", "program": "dft", "energy_above_hull_meV_per_atom": 0, "band_gap_eV": 4.09, "band_gap_with_spin_orbit_eV": 4.02, "magnetic_order": "none"}, "notes_on_the_results": {"notes": ["With 2% less and more volume (steps of 0.02 in ln V), and the shape and atoms relaxed, the pressure changes by +2.90 and −2.75 GPa, which is a bulk modulus of 141 GPa. Each 1% of volume changes a by 0.57%, b by 0.27% and c by 0.16%.", "The r²SCAN gap changes by −3 meV when squeezed and by 0 meV when stretched, so dE/d ln V is 0.06 eV and dE/dP is −0.4 meV per GPa. The two sides differ, so that slope is rough.", "The least direct gap changes by −46 meV when squeezed and by −43 meV when stretched. Those make no single slope. The squeezed side alone gives a dE/d ln V of 2.28 eV and the stretched side −2.14, and neither counts as a result.", "A slope of under 1 eV in the volume is within the method's error, so even its sign is unsure."]}, "run_times": {"this_property": ["r²SCAN relaxation in a fixed cell, 6 runs (22 atoms, 128 k-points): from 25 s (3 steps) to 2.0 min (6 steps) on 16 vCPUs (AMD EPYC), summing to 7.0 min.", "r²SCAN single point with band energies, 3 runs (22 atoms, 36 k-points, bands at 37 k-points): 11 to 20 s each on 16 vCPUs, summing to 49 s.", "Together these used 2.1 vCPU-hours."]}}